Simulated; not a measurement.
{"formula": "Cu2U3O8(CO3)2(OH)2·4H2O", "space_group": "P-1", "property": "a calculation that gave no result", "of": {"calculation": "the peeling of one layer"}, "method": {"name": "the peeling of one layer, for the crystal as relaxed in r²SCAN+rVV10", "program": "The DFT code for the ground state"}, "notes": ["The remaining notes are on the crystal's structure and ground state.", "Without a U, the gap in r²SCAN+rVV10 of a compound with moments on an open d shell can be several times too narrow.", "With spin–orbit coupling a gap in r²SCAN+rVV10 is usually too narrow, so it needn't be nearer the real one than the gap without.", "r²SCAN+rVV10 can choose the wrong magnetic order, or give one to a crystal that really has none."], "caution": "Some of these results are doubtful; see the notes after them.", "structure": {"cell": {"a": 6.905, "b": 7.709, "c": 7.724, "alpha": 89.93, "beta": 94.54, "gamma": 91.81}, "sites": [["Cu", "2i", 0.2641, 0.4939, 0.4967], ["U", "1a", 0, 0, 0], ["U", "2i", 0.4819, 0.8035, 0.862], ["H", "2i", 0.1658, 0.2211, 0.6685], ["H", "2i", 0.1841, 0.7728, 0.3199], ["H", "2i", 0.3247, 0.8218, 0.4871], ["H", "2i", 0.3672, 0.1848, 0.6013], ["H", "2i", 0.4721, 0.4599, 0.7583], ["C", "2i", 0.03, 0.3184, 0.2295], ["O", "2i", -0.0039, 0.8622, 0.1948], ["O", "2i", 0.0383, 0.4454, 0.3337], ["O", "2i", 0.1332, 0.7422, 0.8416], ["O", "2i", 0.1798, 0.239, 0.1859], ["O", "2i", 0.2503, 0.25, 0.5751], ["O", "2i", 0.2885, 0.7302, 0.4014], ["O", "2i", 0.3153, 0.9913, 0.0126], ["O", "2i", 0.4435, 0.9324, 0.6648], ["O", "2i", 0.4583, 0.5597, 0.68], ["O", "2i", 0.4833, 0.3268, 0.9456]], "relaxed_in": "r²SCAN+rVV10", "starting_structure": "a calculated one from the Materials Project"}, "ground_state": {"method": "r²SCAN+rVV10", "program": "dft", "energy_above_hull_meV_per_atom": 4, "magnetic_order": "ferromagnetic", "kind_of_order_is_decided_in_this_method": false}, "notes_on_the_results": {"notes": ["Those differ slightly, which adds to the error of any difference between the runs, and can by itself fail a check.", "One of the crystal's layers was to be taken out into vacuum, but the free layer's band gap or moments differ so much from the crystal's that its magnetic electrons may have settled in another state, so the two energies aren't compared.", "The remaining notes are on the crystal's structure and ground state.", "The magnetic order is undecided, since the lowest states are too close to rank with confidence.", "The gap depends on the order: in r²SCAN+rVV10 and on the same k-points, another state, with opposed spins and no net moment, has a gap that is 0.08 eV wider."]}, "run_times": {"this_calculation": ["r²SCAN+rVV10 single point, 2 runs (37 atoms, spin-polarised): 27 s (12 k-points, cell with vacuum) and 29 s (60 k-points) on 16 vCPUs (AMD EPYC).", "r²SCAN+rVV10 single point (37 atoms, 12 k-points, spin-polarised, cell with vacuum): 3.0 min on 16 vCPUs (AMD EPYC).", "Together these used 63 vCPU-minutes."]}}